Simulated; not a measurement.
{"material": "amorphous SiO₂/largely crystalline HfO₂ with an oxide layer of 75% Al and 25% W", "family": "dipole layers between amorphous silica and largely crystalline hafnia", "design": {"dopant": "W", "codopant": "Al", "share": 75}, "added_cations_1e14_per_cm2": {"Al": 5.44, "W": 1.81}, "method": "Learned potentials made this structure. NEP89 quenched the two films, and PET-MAD relaxed them, and then, with every mass set to 25 u, melted the middle of the stack at 5000 K, held it at 3200 K for 4.5 ps, cooled it to 1400 K in 9 ps and then to 100 K, and relaxed it. r²SCAN at 500 eV (PAW, Γ point, dipole correction) then relaxed it for up to 12 steps, towards 0.12 eV/Å. Atoms tagged 0 stayed where the potentials put them, and those tagged 2 moved as one body. The undoped stacks' and crystalline oxides' values were calculated beforehand in the DFT code, with the same PAW files. A threshold shift is the vacuum step of a blank, which is the same stack with a layer of HfO₂, less this stack's.", "check_against_measurements": "This method missed its check: for six elements, differences between mean shifts were 0.32 V off, where 0.25 was allowed and predicting no change gives 0.44. That supports a large change's direction, and not its size. The other quantities are unchecked. Measured with Al alone, in other stacks: +40 mV for each 10¹⁴/cm² (Suarez-Segovia et al., IEEE Electron Device Letters), and +0.12 V for 0.56 nm of its oxide (Zheng et al., IEEE Transactions on Electron Devices, 2022). No measured shift was compared for W.", "limits": "There is no silicon channel, gate metal or fixed charge, and the layer was put at the interface by hand. The potentials have no explicit long-range electrostatics. PET-MAD's energies favour large dipoles more than r²SCAN's do, so it probably exaggerates differences between layers. The slab's free faces can set its gap. The melt's height is fixed by an assumed volume for each oxide, which the added thickness mostly repeats.", "note": "This is one small glass. Its step scatters from glass to glass by 0.6 to 1.2 V, depending on the layer, so only the mean of many is a prediction. A state's shares are as the DFT code divides it among the atoms, and another division would give other shares.", "zero_of_the_shifts": "The blank only adds HfO₂ to HfO₂, which should shift nothing, yet its vacuum step lies 0.26 ± 0.05 V from that of the stack with no layer, for an unknown cause. So the zero of these shifts is unsure by about that much, and those from the blank were mostly more negative than the measured ones.", "threshold_shift_of_all_cells_V": {"mean": 0.065, "standard_error": 0.077, "cells": 125, "mean_from_the_stack_with_no_layer": 0.329}, "r2SCAN": {"vacuum_step_hafnia_less_silica_eV": -2.321, "slab_gap_eV": 3.086, "highest_filled_state_shares": {"O": 0.96, "Si": 0.01, "Hf": 0.01, "Al": 0.02, "W": 0.0}, "lowest_empty_state_shares": {"O": 0.4, "Si": 0.01, "Hf": 0.01, "Al": 0.02, "W": 0.56}, "threshold_shift_V": 0.952, "largest_force_left_eV_per_angstrom": 0.097, "dopants": {"Al": {"effective_coordination_number": 4.17, "oxygen_bond_angstrom": 1.785, "share_of_its_oxygens_on_Si": 0.18, "share_of_its_oxygens_on_Hf": 0.59}, "W": {"effective_coordination_number": 4.2, "oxygen_bond_angstrom": 1.811, "share_of_its_oxygens_on_Si": 0.11, "share_of_its_oxygens_on_Hf": 0.33}}, "Si_O_Si_bridges": 45, "oxygens_on_one_Si": 6, "O_O_bonds": 0}, "structure_from_the_learned_potentials": {"cell_angstrom": [10.5, 10.5, 29.0], "elements": "O O Si O O O O Si Si O O Si O O O Si O O Si Si Si O O Si O O O Si O O Si Si O O O O O Si Si O O O Si Si O O Si O O Si O O O O O O O O O Si O Si Si O O O O Si Si O O Si Hf O O O Hf Hf O O O Hf O Hf O Hf Hf O O Hf Hf O O O O Hf O O O O Hf Hf O Hf Hf O O O O O O O O O Hf Hf Hf Hf O O O O O Hf O O Hf O O O O Hf O O O Hf Hf O O O Hf O O O O O Al O O O O O O O O Al Al O Al O Al O O Al W W O", "tags": "10001011101011000110110111110011001110110101000100010101111001010000100011221212111121222222212221121212211211221112122212211111111212221122122111111111111111111111111", "positions_angstrom": [[9.758, 3.288, 9.663], [0.514, 7.755, 8.003], [7.578, 5.099, 6.041], [5.448, 2.96, 7.396], [10.06, 1.111, 11.177], [6.96, 9.418, 5.824], [10.199, 7.322, 12.382], [9.11, 4.636, 10.304], [2.508, 0.634, 9.347], [1.35, 4.02, 5.457], [1.194, 9.531, 12.971], [0.034, 3.964, 6.442], [1.272, 1.672, 9.208], [3.79, 9.417, 12.627], [3.249, 5.728, 5.687], [6.077, 6.374, 8.295], [7.47, 6.648, 5.468], [9.723, 5.984, 9.595], [10.239, 1.757, 9.701], [3.808, 7.034, 6.451], [6.19, 3.462, 10.506], [7.512, 4.435, 10.344], [5.039, 7.69, 5.623], [8.792, 0.344, 11.823], [1.666, 5.683, 12.047], [7.822, 10.363, 10.645], [6.81, 2.101, 9.942], [5.604, 6.762, 11.386], [6.71, 7.757, 7.728], [0.316, 5.029, 7.633], [6.593, 0.531, 9.792], [2.378, 9.466, 11.877], [4.504, 6.445, 7.825], [2.979, 3.756, 7.528], [8.214, 1.494, 12.902], [2.471, 0.255, 10.911], [9.63, 4.759, 11.834], [4.164, 3.02, 8.353], [0.144, 5.779, 12.59], [9.128, 9.621, 12.774], [4.05, 3.232, 5.205], [1.941, 6.072, 9.475], [5.555, 2.891, 5.789], [10.338, 8.67, 13.259], [9.461, 0.794, 8.635], [3.743, 1.508, 8.761], [9.966, 0.881, 7.106], [5.321, 0.043, 10.698], [0.534, 10.145, 6.793], [2.902, 4.169, 5.937], [2.411, 9.718, 8.533], [6.155, 6.468, 9.887], [6.595, 4.036, 5.277], [5.753, 3.294, 12.033], [0.008, 2.388, 6.829], [6.01, 10.4, 13.418], [5.942, 8.29, 11.735], [4.017, 6.411, 11.263], [2.101, 8.142, 10.994], [0.559, 6.25, 8.644], [9.084, 4.483, 5.876], [5.314, 9.716, 12.139], [1.488, 8.949, 7.447], [4.819, 3.811, 9.64], [8.576, 0.774, 6.296], [6.12, 1.372, 5.614], [6.996, 5.216, 7.577], [7.029, 0.372, 6.55], [2.465, 6.566, 10.939], [2.605, 8.134, 6.561], [6.599, 0.377, 8.175], [6.583, 7.89, 6.104], [0.854, 3.239, 16.701], [2.987, 9.196, 20.204], [6.507, 5.581, 23.787], [1.588, 0.333, 21.981], [4.028, 3.761, 19.575], [2.699, 9.08, 22.263], [3.6, 5.786, 16.556], [9.365, 3.832, 21.783], [7.682, 0.47, 18.226], [1.802, 5.853, 18.314], [3.983, 0.659, 15.419], [9.357, 3.977, 19.661], [4.065, 2.083, 23.752], [1.629, 9.211, 18.598], [0.112, 0.33, 23.369], [4.118, 0.334, 21.787], [9.313, 2.083, 23.743], [2.702, 2.083, 22.272], [7.949, 5.58, 22.26], [9.312, 5.586, 23.739], [6.508, 9.076, 23.788], [3.004, 2.086, 20.197], [1.256, 2.081, 23.795], [5.363, 0.328, 23.372], [4.115, 3.83, 21.788], [0.188, 9.084, 20.077], [6.01, 7.159, 18.196], [6.834, 3.829, 21.98], [4.532, 7.37, 19.579], [5.362, 7.328, 23.366], [6.764, 1.647, 15.604], [5.363, 3.829, 23.373], [7.951, 2.08, 22.265], [6.189, 9.479, 16.265], [0.228, 5.53, 19.679], [1.585, 3.831, 21.982], [2.57, 3.886, 17.989], [5.498, 2.021, 19.627], [9.362, 7.33, 21.776], [6.835, 0.33, 21.978], [2.992, 7.524, 18.354], [0.499, 7.506, 18.114], [6.868, 2.279, 18.295], [0.11, 3.831, 23.371], [7.111, 8.894, 17.829], [2.699, 5.583, 22.266], [1.254, 5.584, 23.789], [9.366, 0.335, 21.781], [8.155, 5.689, 20.196], [4.113, 7.328, 21.782], [6.508, 2.077, 23.792], [4.184, 0.354, 19.703], [8.326, 2.124, 20.05], [0.117, 0.227, 18.227], [9.252, 0.162, 19.632], [7.748, 4.1, 18.278], [5.132, 4.266, 14.755], [8.414, 6.946, 18.101], [3.045, 0.236, 18.07], [0.11, 7.33, 23.363], [8.15, 8.975, 19.991], [1.582, 7.331, 21.971], [4.065, 9.079, 23.738], [7.949, 9.08, 22.258], [9.746, 7.169, 16.377], [8.326, 6.073, 15.646], [6.833, 7.33, 21.97], [1.257, 9.078, 23.788], [9.63, 7.342, 19.711], [9.314, 9.082, 23.733], [4.063, 5.584, 23.743], [10.445, 2.969, 18.415], [7.705, 3.812, 14.026], [10.244, 8.327, 14.811], [10.399, 10.298, 16.453], [9.48, 3.178, 15.545], [2.963, 5.518, 20.068], [1.502, 9.408, 16.503], [5.084, 3.338, 17.493], [2.557, 3.457, 15.429], [0.507, 5.323, 16.78], [9.262, 0.633, 15.262], [6.251, 5.919, 12.574], [5.559, 0.097, 15.1], [7.028, 5.763, 18.738], [5.459, 5.283, 19.584], [2.586, 0.335, 16.317], [1.101, 1.331, 16.107], [8.99, 4.778, 14.779], [9.07, 9.064, 16.963], [5.449, 9.304, 19.299], [6.157, 4.377, 13.294], [4.022, 4.154, 16.15], [8.261, 1.967, 14.66], [10.485, 5.337, 14.118]]}, "structure_after_r2SCAN": {"cell_angstrom": [10.5, 10.5, 29.0], "elements": "O O Si O O O O Si Si O O Si O O O Si O O Si Si Si O O Si O O O Si O O Si Si O O O O O Si Si O O O Si Si O O Si O O Si O O O O O O O O O Si O Si Si O O O O Si Si O O Si Hf O O O Hf Hf O O O Hf O Hf O Hf Hf O O Hf Hf O O O O Hf O O O O Hf Hf O Hf Hf O O O O O O O O O Hf Hf Hf Hf O O O O O Hf O O Hf O O O O Hf O O O Hf Hf O O O Hf O O O O O Al O O O O O O O O Al Al O Al O Al O O Al W W O", "tags": "10001011101011000110110111110011001110110101000100010101111001010000100011221212111121222222212221121212211211221112122212211111111212221122122111111111111111111111111", "positions_angstrom": [[9.751, 3.287, 9.645], [0.514, 7.755, 8.003], [7.578, 5.099, 6.041], [5.448, 2.96, 7.396], [10.06, 1.109, 11.168], [6.96, 9.418, 5.824], [10.178, 7.299, 12.411], [9.112, 4.635, 10.296], [2.507, 0.637, 9.342], [1.35, 4.02, 5.457], [1.183, 9.512, 12.938], [0.034, 3.964, 6.442], [1.273, 1.676, 9.208], [3.776, 9.378, 12.598], [3.249, 5.728, 5.687], [6.077, 6.374, 8.295], [7.47, 6.648, 5.468], [9.722, 5.987, 9.592], [10.241, 1.761, 9.694], [3.808, 7.034, 6.451], [6.184, 3.475, 10.515], [7.514, 4.436, 10.351], [5.039, 7.69, 5.623], [8.786, 0.362, 11.816], [1.68, 5.697, 12.049], [7.802, 10.376, 10.655], [6.797, 2.106, 9.966], [5.608, 6.798, 11.363], [6.71, 7.757, 7.728], [0.316, 5.029, 7.633], [6.58, 0.54, 9.786], [2.366, 9.451, 11.846], [4.504, 6.445, 7.825], [2.979, 3.756, 7.528], [8.211, 1.548, 12.869], [2.464, 0.253, 10.904], [9.659, 4.744, 11.818], [4.164, 3.02, 8.353], [0.158, 5.757, 12.594], [9.117, 9.641, 12.774], [4.05, 3.232, 5.205], [1.942, 6.053, 9.468], [5.555, 2.891, 5.789], [10.324, 8.674, 13.244], [9.461, 0.794, 8.635], [3.743, 1.508, 8.761], [9.966, 0.881, 7.106], [5.29, 0.055, 10.666], [0.534, 10.145, 6.793], [2.902, 4.169, 5.937], [2.411, 9.718, 8.533], [6.167, 6.464, 9.881], [6.595, 4.036, 5.277], [5.748, 3.344, 12.051], [0.008, 2.388, 6.829], [5.963, 10.437, 13.372], [5.951, 8.327, 11.689], [4.025, 6.431, 11.248], [2.084, 8.135, 10.955], [0.559, 6.25, 8.644], [9.084, 4.483, 5.876], [5.285, 9.727, 12.101], [1.488, 8.949, 7.447], [4.815, 3.811, 9.644], [8.576, 0.774, 6.296], [6.12, 1.372, 5.614], [6.996, 5.216, 7.577], [7.029, 0.372, 6.55], [2.47, 6.565, 10.922], [2.605, 8.134, 6.561], [6.599, 0.377, 8.175], [6.583, 7.89, 6.104], [0.8, 3.52, 16.667], [2.931, 9.507, 20.228], [6.473, 5.892, 23.818], [1.554, 0.644, 22.012], [3.984, 4.055, 19.604], [2.665, 9.391, 22.294], [3.687, 6.065, 16.546], [9.331, 4.142, 21.814], [7.621, 0.766, 18.25], [1.758, 6.138, 18.363], [3.944, 0.806, 15.387], [9.338, 4.29, 19.683], [4.03, 2.394, 23.782], [1.58, 9.501, 18.618], [0.078, 0.641, 23.399], [4.084, 0.645, 21.818], [9.279, 2.394, 23.774], [2.668, 2.394, 22.303], [7.915, 5.891, 22.29], [9.278, 5.897, 23.77], [6.474, 9.387, 23.819], [2.953, 2.391, 20.221], [1.222, 2.392, 23.826], [5.329, 0.638, 23.403], [4.081, 4.141, 21.819], [0.14, 9.394, 20.104], [5.97, 7.46, 18.242], [6.8, 4.14, 22.011], [4.486, 7.668, 19.602], [5.328, 7.639, 23.397], [6.7, 1.748, 15.402], [5.329, 4.14, 23.404], [7.916, 2.391, 22.296], [6.154, 9.68, 16.256], [0.184, 5.844, 19.72], [1.551, 4.142, 22.013], [2.581, 4.215, 18.017], [5.454, 2.314, 19.696], [9.328, 7.641, 21.807], [6.801, 0.64, 22.009], [2.952, 7.809, 18.374], [0.458, 7.793, 18.163], [6.845, 2.584, 18.396], [0.076, 4.142, 23.402], [7.072, 9.185, 17.834], [2.665, 5.894, 22.296], [1.22, 5.894, 23.82], [9.332, 0.646, 21.812], [8.114, 6.005, 20.232], [4.079, 7.639, 21.812], [6.473, 2.388, 23.823], [4.132, 0.648, 19.723], [8.296, 2.429, 20.077], [0.065, 0.547, 18.266], [9.205, 0.46, 19.662], [7.716, 4.407, 18.336], [5.14, 4.44, 14.762], [8.36, 7.226, 18.13], [3.018, 0.515, 18.072], [0.076, 7.641, 23.394], [8.105, 9.278, 20.023], [1.548, 7.642, 22.002], [4.031, 9.39, 23.769], [7.915, 9.391, 22.288], [9.709, 7.388, 16.422], [8.345, 6.231, 15.673], [6.799, 7.641, 22.001], [1.222, 9.389, 23.819], [9.574, 7.653, 19.739], [9.28, 9.392, 23.764], [4.029, 5.894, 23.774], [10.456, 3.322, 18.441], [7.718, 3.942, 14.0], [10.258, 8.362, 14.805], [10.354, 10.597, 16.508], [9.397, 3.336, 15.634], [2.92, 5.827, 20.113], [1.432, 9.686, 16.536], [5.091, 3.589, 17.526], [2.552, 3.71, 15.496], [0.501, 5.62, 16.797], [9.261, 0.812, 15.246], [6.271, 5.986, 12.562], [5.51, 0.233, 15.03], [6.983, 6.062, 18.775], [5.412, 5.584, 19.612], [2.552, 0.581, 16.313], [1.084, 1.607, 16.144], [8.968, 4.915, 14.812], [9.049, 9.331, 16.988], [5.399, 9.606, 19.326], [6.141, 4.459, 13.282], [4.038, 4.414, 16.172], [8.242, 2.106, 14.593], [10.505, 5.279, 14.116]]}, "run_times": ["melt and quench of 2 cells with the learned potential PET-MAD, 64 runs (167 atoms): 2,477 to 5,431 s each on 4 vCPUs (AMD EPYC, Intel Xeon).", "r²SCAN relaxation, 128 runs (167 atoms): 90 to 1,024 s each on 16 vCPUs (AMD EPYC, Intel Xeon).", "HSE06 single point, 4 runs (167 atoms): 403 to 511 s each on 16 vCPUs (AMD EPYC)."]}